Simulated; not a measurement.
{"formula": "Lu3ScO6", "space_group": "R-3", "property": "spin–orbit splittings at the band edges", "method": {"name": "r²SCAN with spin–orbit coupling", "program": "dft", "known_error": "In our tests on 11 semiconductors with no atom heavier than tellurium, r²SCAN's split-off energies were typically 5% under the measured ones (in Carrier and Wei, arXiv:cond-mat/0403409), while its gaps are usually too narrow, and its spin splittings have had only one test against measurement (Sakano et al., arXiv:1205.3005)."}, "notes": ["The bands, and so the gap, were made self-consistent with spin–orbit coupling, with no atom moved.", "The crystal has an inversion, which with time reversal keeps every level twofold, so no band's spins are split.", "r²SCAN puts lutetium's filled 4f level too high, so it may form the valence top here or mix into it, where a real crystal's doesn't.", "The remaining notes are on the crystal's structure and ground state.", "The gap in r²SCAN is typically 20 to 30% too narrow, by our tests."], "structure": {"cell": {"a": 9.266, "c": 10.786}, "sites": [["Lu", "18f", 0.0411, 0.2666, 0.2063], ["Sc", "3a", 0, 0, 0], ["Sc", "3b", 0, 0, 0.5], ["O", "18f", 0.0258, 0.2112, 0.4024], ["O", "18f", 0.0279, 0.1865, 0.8771]], "relaxed_in": "r²SCAN", "starting_structure": "a guess, made by putting other elements into another crystal's structure, and relaxing or resizing it with learned potentials"}, "values": {"r²SCAN_gap_without_the_coupling_eV": 4.77, "r²SCAN_gap_with_the_coupling_eV": 4.61, "valence_top_at": "Γ", "conduction_bottom_at": "Γ", "valence_spin_splitting_meV": 0, "valence_spin_splitting_coefficient_α_eV_Å": 0, "conduction_spin_splitting_meV": 0, "conduction_spin_splitting_coefficient_α_eV_Å": 0}, "ground_state": {"method": "r²SCAN", "program": "dft", "energy_above_hull_meV_per_atom": 0, "magnetic_order": "none"}, "notes_on_the_results": {"notes": ["Without the coupling, neither edge is a threefold level that lies clear of the other bands, so no split-off energy is given."]}, "run_times": {"this_property": ["r²SCAN+SOC single point with band energies (20 atoms, 54 k-points, with a search for the band edges over many further k-points): 4.2 min on 16 vCPUs (Intel Xeon)."]}}